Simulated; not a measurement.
{"step": "Ru(CH3C(O)CHC(CH2)O)(acac)2* → Ru(acac)2* + CH3C(O)CHC(CH2)O*", "abbreviations": {"acac": "acetylacetonate, C5H7O2"}, "face": "Ru(10-11)", "about": "Part of a network of reactions for the thermal atomic layer deposition of Ru on itself. The slab was cut from the crystal at rev-vdW-DF2's lattice (a = 2.711, c = 4.276 Å), and is 6.5 Å thick, with its lowest 50% of atoms held. In rev-vdW-DF2 its surface energy is 10% above that of the lowest face that was tried, (0001). In rev-vdW-DF2's tests of this slab with Cl, CO and an adatom, a finer k-mesh than the energies' moved an energy of adsorption by up to 0.02 eV (1.0%), a wider cell (where the site was the same) by 0.008 eV (0.4%), and more held layers by 0.09 eV (4.8%), where the percentages are of those energies' mean size.", "method": "Plane-wave PAW DFT in our DFT code. rev-vdW-DF2 made the structures and vibrations, from starts that learned potentials proposed, and r²SCAN+rVV10, optB88-vdW and RPBE are single points on those structures. optB88-vdW is close kin to rev-vdW-DF2, so their agreement shows little, and RPBE has no dispersion, so it binds large fragments too weakly. A star marks what is adsorbed. Each fragment is alone in its cell on a clean face, where a film that grows is crowded and rough. Energies are electronic, with no zero-point energy unless they say so. The slab is Ru96, with its lowest 48 atoms held, in a cell of 1.59 nm² by 27.5 Å, with a dipole correction. Its k-mesh is 2×2 shifted for structures and 2×2 shifted for energies, which are extrapolated from a Gaussian smearing of 0.2 eV. Each energy had a search for lower electronic states. rev-vdW-DF2's also tested for a magnet, and the other methods have spin only where it found one. Wavenumbers are with the slab held still, so by the reduced mass the stretch of a bond to one of its atoms is too low, by up to about half where that atom is much the lighter. Reactants and products are each at their lowest found, and apart, from runs that aren't among those timed here. Atoms count as bonded within 1.22 times the sum of their covalent radii plus 0.1 Å, and hollows of different stacking aren't told apart.", "search": "The learned potential PET-MAD began 32 scans, and refined the lowest, which it also tried at 24 other places. Another learned potential climbed from 32 copies of the lowest tops. DFT tried 3 of the lowest paths, and a lower one may exist. Moves between sites and conformers are taken to be faster than the step. One calculator jumped between all these structures, which is the likely cause of any warning on its trajectory's energy.", "known_errors": ["Against 15 barriers of small molecules on Ru, Rh, Ir and NiAl, derived from measurements (three are those of functionals that match molecular beams, one of them RPBE), the mean absolute error was 0.41 eV (46% of the mean size) in rev-vdW-DF2, 0.50 (55%) in r²SCAN+rVV10, 0.35 (39%) in optB88-vdW and 0.16 (18%) in RPBE. On average rev-vdW-DF2 put the 7 from the gas 0.56 eV (77%) too low, the 5 splittings on the surface 0.29 eV (31%) too low and the 3 recombinations 0.28 eV (22%) too high. In rev-vdW-DF2, 29 differences between them of over 0.2 eV (0.87 on average) were 58% off, and 86% had the right sign. So rev-vdW-DF2 missed our pass mark (0.2 eV and 25%, with differences under 50% off and 85% right in sign). RPBE met it. Trends between faces are barely tested. No measured case had a halogen, a precursor or a large ligand, or was on Mo or a silicide.", "In all 26 whole reactions that were checked against tabulated enthalpies (of metal halides, carbonyls and RuO₄), all four methods put the way from the gaseous precursor to the film too far uphill, by a mean 1.6 to 1.9 eV a molecule (47% to 57% of the mean size). Their spread doesn't show this error, and how it's shared among the steps is unknown.", "A random 162 steps were searched again on PET-MAD alone, about three times as hard and from another seed. In rev-vdW-DF2 its top was over 0.1 eV lower (about 14% of a typical barrier) in 24, and that much higher in 11. Only 10 of the lower ones were converged saddles that lead to the products, and those were at most 0.5 eV lower.", "As a test of the program alone, VASP made r²SCAN+rVV10 single points on the same structures for 1099 steps of smaller fragments without spin. Its barriers differed from our DFT code's by a mean 0.004 eV (0.6% of their mean size), and by at most 0.03."], "outcome": "The top is a saddle that was converged on DFT's forces, with a negative curvature along its mode. DFT relaxations from its two sides gave the structures before and after it. Those could stop at 0.05 eV/Å, so either may be a shelf and no true minimum.", "top_above_the_reactants_eV": {"rev-vdW-DF2": 1.1, "r²SCAN+rVV10": 1.15, "optB88-vdW": 1.1, "RPBE": 0.94, "range": "0.21 eV, 20% of their mean size (0.05 eV without RPBE)"}, "reaction_energy_eV": {"rev-vdW-DF2": -0.72, "r²SCAN+rVV10": -0.7, "optB88-vdW": -0.5, "RPBE": -0.28, "range": "0.44 eV, 80% of their mean size (0.22 eV without RPBE)", "signs": "agree"}, "rates": {"about": "By transition-state theory, at kT/h over the highest in free energy of the top and the two sides, with no tunnelling, diffusion or count of equivalent paths. Where two fragments meet, a constant is per site, and is to be multiplied by both coverages. The adsorbate's atoms vibrate harmonically on a rigid slab, with imaginary modes and those under 50 cm⁻¹ raised to that, which understates the entropy of what is loosely bound.", "°C": [200, 300, 400], "forward": {"rev-vdW-DF2_zero_point_change_to_the_top_eV": -0.05, "rev-vdW-DF2_prefactor_over_the_top_at_300_°C_per_s": "3.6e+13", "log10_rate_constant_per_s": {"rev-vdW-DF2": [2.3, 4.3, 5.7], "r²SCAN+rVV10": [1.7, 3.9, 5.4], "optB88-vdW": [2.3, 4.3, 5.7], "RPBE": [4.0, 5.7, 7.0], "range": [2.3, 1.8, 1.6], "range_without_RPBE": [0.6, 0.4, 0.3]}}, "backward": {"rev-vdW-DF2_zero_point_change_to_the_top_eV": 0.05, "rev-vdW-DF2_prefactor_over_the_top_at_300_°C_per_s": "7.6e+13", "log10_rate_constant_per_s": {"rev-vdW-DF2": [-6.1, -2.6, -0.1], "r²SCAN+rVV10": [-6.4, -2.8, -0.3], "optB88-vdW": [-3.7, -0.6, 1.6], "RPBE": [0.4, 2.8, 4.5], "range": [6.8, 5.6, 4.8], "range_without_RPBE": [2.7, 2.2, 1.9]}}}, "in_rev-vdW-DF2": {"apart": {"Ru(CH3C(O)CHC(CH2)O)(acac)2*": "Ru to 4 Ru; C to 1 Ru (×5); O to 1 Ru (×5); H to 1 Ru", "Ru(acac)2*": "Ru to 4 Ru; C to 1 Ru (×5); O to 1 Ru (×3)", "CH3C(O)CHC(CH2)O*": "C to 1 Ru (×4); O to 2 Ru (×2)"}, "along_the_path": {"before": {"eV_against_the_top_on_the_structures_mesh": -0.18, "parting_Ru1–O14_Å": 2.12, "bonded": "Ru to 3 Ru; C to 1 Ru (×5); O to 1 Ru (×5); C to 2 Ru"}, "top": {"eV_against_the_top_on_the_structures_mesh": 0.0, "parting_Ru1–O14_Å": 2.45, "bonded": "Ru to 3 Ru; C to 1 Ru (×5); O to 1 Ru (×5); C to 2 Ru (×2)"}, "after": {"eV_against_the_top_on_the_structures_mesh": -0.35, "parting_Ru1–O14_Å": 3.42, "bonded": "Ru to 2 Ru; C to 1 Ru (×5); O to 1 Ru (×4); C to 2 Ru (×2); O to 2 Ru"}}, "at_the_top": {"bonds_to_the_slab_Å": {"Ru1–Ru(s)": [2.52, 2.66, 2.98], "C2–Ru(s)": [2.21], "C5–Ru(s)": [2.2], "O6–Ru(s)": [2.01], "C7–Ru(s)": [2.43, 2.45], "C9–Ru(s)": [2.26], "O14–Ru(s)": [2.04], "O20–Ru(s)": [2.14], "C33–Ru(s)": [2.28], "O34–Ru(s)": [2.11], "C35–Ru(s)": [2.35, 2.48], "C37–Ru(s)": [2.18], "O42–Ru(s)": [2.17]}, "own_bonds_Å": {"C2–C5": 1.44, "C5–O6": 1.33, "C5–C7": 1.46, "C7–C9": 1.45, "C9–C10": 1.51, "C9–O14": 1.38, "C15–C19": 1.49, "Ru1–O20": 2.01, "C19–O20": 1.3, "C19–C21": 1.4, "C21–C23": 1.41, "C23–C24": 1.51, "Ru1–O28": 2.08, "C23–O28": 1.28, "C29–C33": 1.52, "Ru1–O34": 2.07, "C33–O34": 1.36, "C33–C35": 1.48, "C35–C37": 1.46, "C37–C38": 1.52, "Ru1–O42": 2.05, "C37–O42": 1.4}, "bader_charge_e": -1.82, "bader_charges_e": {"Ru1": 1.1, "C2": -0.17, "C5": 0.56, "O6": -1.02, "C7": -0.14, "C9": 0.45, "C10": 0.02, "O14": -1.03, "C15": 0.01, "C19": 0.65, "O20": -1.09, "C21": -0.04, "C23": 0.77, "C24": 0.02, "O28": -1.08, "C29": 0.03, "C33": 0.44, "O34": -1.0, "C35": -0.17, "C37": 0.39, "C38": 0.03, "O42": -0.97}, "work_function_eV": {"clean": 5.2, "with_it": 3.76}, "d_band_centre_of_the_bonded_atoms_when_clean_eV": -1.38, "largest_move_of_a_slab_atom_Å": 0.14, "wavenumbers_cm-1": "47i 27 53 58 68 81 89 100 103 137 146 154 158 161 165 169 187 196 202 220 232 235 241 245 253 261 264 266 279 294 295 319 321 371 374 389 392 409 432 438 441 454 474 519 529 532 551 596 599 618 633 653 670 693 746 774 784 825 834 854 865 884 922 938 939 940 980 990 995 997 998 1005 1009 1011 1015 1056 1078 1136 1187 1188 1203 1213 1228 1254 1280 1339 1340 1344 1345 1346 1359 1360 1377 1389 1398 1400 1403 1411 1412 1418 1421 1422 1423 1424 1483 1526 2847 2866 2889 2905 2919 2921 2927 2949 2979 2983 2993 3005 3008 3016 3029 3040 3048 3061 3074 3109", "structure_Å": "Ru1 0.00 0.00 1.94; C2 -6.04 -0.82 2.11; H3 -6.63 -1.59 2.62; H4 -6.41 0.20 2.25; C5 -4.61 -0.96 2.03; O6 -3.82 0.12 2.01; C7 -4.08 -2.32 1.96; H8 -4.72 -3.08 2.41; C9 -2.68 -2.70 1.91; C10 -2.23 -3.80 2.85; H11 -2.04 -3.37 3.85; H12 -2.98 -4.59 2.93; H13 -1.28 -4.26 2.50; O14 -1.70 -1.76 1.71; C15 2.01 -3.61 3.20; H16 2.24 -4.06 4.18; H17 1.44 -4.33 2.59; H18 2.95 -3.43 2.64; C19 1.25 -2.34 3.34; O20 1.04 -1.69 2.22; C21 0.79 -1.89 4.57; H22 1.03 -2.52 5.43; C23 0.05 -0.71 4.85; C24 -0.35 -0.42 6.27; H25 -0.05 -1.21 6.97; H26 0.10 0.54 6.59; H27 -1.44 -0.28 6.32; O28 -0.33 0.15 3.99; C29 -1.43 3.80 3.05; H30 -2.51 3.63 2.96; H31 -1.11 3.47 4.05; H32 -1.23 4.88 2.94; C33 -0.69 3.00 2.00; O34 -1.16 1.72 1.90; C35 0.75 3.30 1.84; H36 1.00 4.27 2.29; C37 1.90 2.39 1.90; C38 3.07 2.84 2.76; H39 2.88 2.56 3.81; H40 3.22 3.93 2.68; H41 4.00 2.33 2.45; O42 1.79 1.00 1.98; Ru(s) 0.08 0.87 -0.42; Ru(s) -1.62 -1.20 -0.25; Ru(s) 1.02 -1.60 0.08; Ru(s) -5.48 -1.58 0.11; Ru(s) -3.66 0.51 0.04; Ru(s) -3.34 -3.28 -0.17; Ru(s) -1.91 2.57 0.12; Ru(s) 1.85 2.96 -0.20; Ru(s) -0.20 4.70 0.04; Ru(s) 2.69 0.49 0.07"}}, "notes": ["Whatever has over nine atoms other than H is in a wider cell than the rest. Each energy is taken against its own cell's clean slab."], "run_times": ["a search for a fragment's poses with the learned potential PET-MAD (138 atoms): 2,272 s on 16 vCPUs (Intel Xeon).", "a search for a step's saddles with the learned potential PET-MAD (138 atoms): 2,776 s on 16 vCPUs (AMD EPYC).", "rev-vdW-DF2 search for a saddle and its ends in our DFT code, with the learned potential PET-MAD choosing the steps, 2 runs (138 atoms): 2,473 to 25,688 s each on 16 vCPUs (Intel Xeon).", "rev-vdW-DF2 relaxation of a slab in our DFT code (96 atoms): 107 s on 16 vCPUs (Intel Xeon).", "rev-vdW-DF2 single point on a slab in our DFT code, with a search for lower electronic states, 3 runs (96 to 138 atoms): 41 to 873 s each on 16 vCPUs (AMD EPYC, Intel Xeon).", "r²SCAN+rVV10 single point on a slab in our DFT code, with a search for lower electronic states, 2 runs (96 to 138 atoms): 284 to 470 s each on 16 vCPUs (AMD EPYC, Intel Xeon).", "optB88-vdW single point on a slab in our DFT code, with a search for lower electronic states, 2 runs (96 to 138 atoms): 58 to 132 s each on 16 vCPUs (AMD EPYC).", "RPBE single point on a slab in our DFT code, with a search for lower electronic states, 2 runs (96 to 138 atoms): 48 to 89 s each on 16 vCPUs (AMD EPYC).", "searches for saddles and their ends with a learned potential, and not DFT (138 atoms): 40 s on one shared H100.", "rev-vdW-DF2 force constants of an adsorbate by finite differences in our DFT code, 7 runs (138 atoms): 1,265 to 4,004 s each on 16 vCPUs (AMD EPYC, Intel Xeon)."]}